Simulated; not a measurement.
{"formula": "NaCu3Te2", "space_group": "R-3m", "property": "band gap", "method": {"name": "HSE06, without phonons or spin–orbit coupling, but for the values that name the coupling", "program": "dft", "known_error": "In our tests on 80 compounds of Cu or Ag, HSE06 missed the measured gap by 0.35 eV on average, and was usually too narrow."}, "notes": ["The change that spin–orbit coupling makes to the gap is from HSE06 made self-consistent with it."], "structure": {"cell": {"a": 4.246, "c": 23.777}, "sites": [["Na", "3a", 0, 0, 0], ["Cu", "3b", 0, 0, 0.5], ["Cu", "6c", 0, 0, 0.1338], ["Te", "6c", 0, 0, 0.2458]], "relaxed_in": "r²SCAN", "starting_structure": "a calculated one from the Materials Project"}, "values": {"band_gap_eV": 1.04, "gap_type": "direct", "valence_top_at": "Γ", "conduction_bottom_at": "Γ", "least_direct_gap_eV": 1.04, "band_gap_with_spin_orbit_eV": 0.77, "least_direct_gap_with_spin_orbit_eV": 0.77}, "ground_state": {"method": "r²SCAN", "program": "dft", "energy_above_hull_meV_per_atom": 59, "band_gap_eV": 0.62, "band_gap_with_spin_orbit_eV": 0.4, "magnetic_order": "none"}, "notes_on_the_results": {"notes": ["The remaining notes are on the crystal's structure and ground state.", "The crystal's relaxation began in space group R3m with 6 atoms in the primitive cell, and ended within 0.03 Å of the higher symmetry of space group R-3m.", "Another structure of this formula, one from Alexandria in space group C2/m, lies 24 meV per atom below the crystal."]}, "run_times": {"this_property": ["HSE06 single point with band energies (6 atoms, 196 k-points, bands at 4 k-points): 44 s on 16 vCPUs (AMD EPYC).", "HSE06 single point (6 atoms, 196 k-points): 30 s on 16 vCPUs (AMD EPYC).", "HSE06 single point (6 atoms, 32 k-points): 6 s on 16 vCPUs (AMD EPYC).", "HSE06+SOC single point (6 atoms, 32 k-points): 32 s on 16 vCPUs (AMD EPYC).", "Together these used 30 vCPU-minutes."]}}